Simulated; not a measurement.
{"formula": "GaBO3", "space_group": "R-3c", "property": "relaxed structure and ground state", "method": {"name": "r²SCAN", "program": "ABINIT 10.8.3", "in_general": "The crystal is relaxed with density functional theory in ABINIT, a plane-wave PAW code, using r²SCAN, a meta-GGA functional, with spin. DFT starts from a learned potential's guess (PET-MAD or PET-OMat) where that lies near the starting structure, and from the starting structure too where the guess goes far. A few collinear magnetic orders are tried wherever a moment survives, and the relaxation keeps the starting symmetry unless such an order lowers it. All this is at 0 K, for perfectly ordered crystals, without zero-point energy, spin–orbit coupling, a Hubbard U or long-range dispersion forces. ABINIT's PAW files are the JTH set, which was made with PBE.", "caveats": ["With this program's PAW files, the formation energies of some oxides, nitrides and fluorides lay 0.04 to 0.07 eV per atom from another program's in tests."]}, "structure": {"cell": {"a": 4.576, "c": 14.205}, "sites": [["Ga", "6b", 0, 0, 0], ["B", "6a", 0, 0, 0.25], ["O", "18e", 0.3009, 0, 0.25]], "relaxed_in": "r²SCAN", "starting_structure": "a measured one from the Crystallography Open Database", "before_relaxation": {"space_group": "R-3c", "cell": {"a": 4.566, "c": 14.176}, "sites": [["Ga", "6b", 0, 0, 0], ["B", "6a", 0, 0, 0.25], ["O", "18e", 0.302, 0, 0.25]]}}, "values": {"volume_Å3_per_atom": 8.59, "density_g_per_cm3": 4.97, "formation_energy_eV_per_atom": -2.328, "band_gap_eV": 5.0, "least_direct_gap_eV": 5.0, "magnetic_order": "none"}, "measured": ["Measured at 100 K: a = 4.566 Å and c = 14.176 Å (Wang et al., Crystals, 2015; COD 1520321). The relaxed volume is 0.6% larger. In the measured cell, the relaxed fractional coordinates put every atom within 0.01 Å of its measured place."], "notes_on_the_results": {"notes": ["Relaxed GaBO₃: space group R-3c, 10 atoms in the primitive cell, 8.59 Å³ per atom, 4.97 g/cm³", "Neighbours: Ga has 6 O at 1.99 Å [GaO₆ octahedron]. B has 3 O at 1.38 Å. O has 1 B at 1.38 Å and 2 Ga at 1.99 Å. The shortest Ga–Ga distance is 3.55 Å.", "Formation energy: −2.328 eV per atom, from α-Ga (space group Cmce), α-rhombohedral B (space group R-3m) and O₂ molecules.", "Magnetism: no moments survive from a start with parallel spins.", "Band gap (r²SCAN): 5.00 eV, direct, at Γ."]}, "run_times": {"this_calculation": ["ABINIT, r²SCAN single point, 2 runs (10 atoms): 76 s (245 k-points) and 82 s (4×4×4 k-mesh, spin-polarised, light settings) on 16 vCPUs (AMD EPYC).", "The learned potential PET-OMat, finite-difference Hessian to precondition DFT's relaxation (10 atoms): 10 s on 4 vCPUs (AMD EPYC).", "ABINIT, r²SCAN relaxation (10 atoms, 4×4×4 k-mesh, 2 steps): 83 s on 16 vCPUs (AMD EPYC).", "ABINIT, r²SCAN single point with band energies (10 atoms, 100 k-points, bands at 104 k-points): 1.8 min on 16 vCPUs (AMD EPYC).", "Together these used 93 vCPU-minutes."]}}